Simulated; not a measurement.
{"formula": "V6Mo5As", "space_group": "Immm", "property": "plasma frequency and Fermi velocity", "method": {"name": "r²SCAN", "program": "The DFT code and BoltzTraP2 26.3.1", "known_error": "In our tests on 28 metals, its plasma frequencies missed the measured ones by 13% in the median and were mostly too high, most of all in the magnets Fe and FeSn, at 1.7 and 2.6 times the measured."}, "notes": ["BoltzTraP2 interpolated the bands from 1331 irreducible k-points. The sums over the Fermi surface are at 300 K, without spin–orbit coupling. The plasma frequency is Drude's, unscreened. All electrons are taken to have one mean free path λ, which isn't calculated. Correlations that make electrons heavier are left out."], "structure": {"cell": {"a": 4.314, "b": 6.122, "c": 12.928}, "sites": [["V", "4g", 0, 0.2403, 0], ["V", "8l", 0, 0.2521, 0.3315], ["Mo", "2b", 0, 0.5, 0.5], ["Mo", "4i", 0, 0, 0.1688], ["Mo", "4j", 0.5, 0, 0.339], ["As", "2c", 0.5, 0.5, 0]], "relaxed_in": "r²SCAN", "starting_structure": "a calculated one from the Alexandria database"}, "values": {"plasma_frequency_eV": 3.35, "rms_fermi_velocity_1e5_m_per_s": 3.18, "resistivity_times_mean_free_path_1e-16_ohm_m2": 15.5, "lowest_plasma_frequency_eV": 3.11, "highest_plasma_frequency_eV": 3.66, "resistivity_times_mean_free_path_along_best_axis_1e-16_ohm_m2": 12.8, "resistivity_times_mean_free_path_along_worst_axis_1e-16_ohm_m2": 20.5}, "ground_state": {"method": "r²SCAN", "program": "dft", "energy_above_hull_meV_per_atom": 90, "magnetic_order": "none"}, "notes_on_the_results": {"notes": ["The plasma frequency is 3.66 eV along b, 3.25 along a and 3.11 along c, with a root mean square of 3.35. On their own k-mesh, these sums have 0.60 states per eV and atom at the Fermi level.", "The resistivity times λ is 12.8 × 10⁻¹⁶ Ω m² along b, 15.1 along a and 20.5 along c, with a harmonic mean of 15.5."]}, "run_times": {"this_property": ["r²SCAN single point with band energies, 8 runs (12 atoms, 243 k-points): from 7 s (bands at 93 k-points) to 42 s (bands at 320 k-points) on 16 vCPUs, summing to 2.6 min.", "BoltzTraP2, band interpolation and Boltzmann transport, 4 runs (12 atoms, 10 bands): from 3 s (93 irreducible k-points) to 11 s (1,331 irreducible k-points) on 4 vCPUs (AMD EPYC), summing to 22 s.", "Together these used 44 vCPU-minutes."]}}